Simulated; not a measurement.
{"formula": "LaPdAu4", "space_group": "P-6m2", "property": "electric field gradients and quadrupole couplings", "method": {"name": "r²SCAN", "program": "our DFT code", "known_error": "These runs use's own PAW data, which differ from the ground state's."}, "notes": ["The gradients are for atoms at rest. Vzz is the tensor's principal value of largest size. A coupling is the size of eQVzz/h, for the isotope's tabulated quadrupole moment Q (Stone, IAEA, INDC(NDS)-0833, 2021). A site's number counts its element's sites in the structure's order.", "Spin–orbit coupling is left out, which can move the gradients at and beside Au. In our tests it moved some heavy elements' by next to nothing, and Bi's in Bi₂Se₃ by over half."], "caution": "Some of these results are doubtful; see the notes after them.", "structure": {"cell": {"a": 5.529, "c": 4.638}, "sites": [["La", "1a", 0, 0, 0], ["Pd", "1c", "1/3", "2/3", 0], ["Au", "1e", "2/3", "1/3", 0], ["Au", "3k", 0.4989, 0.5011, 0.5]], "relaxed_in": "r²SCAN", "starting_structure": "a calculated one, made by putting other elements into a structure from the Materials Project or the Crystallography Open Database and relaxing it with the learned potential PET-OMat"}, "values": {"sites": {"La": {"Vzz_1e21_V_per_m2": 13.1, "asymmetry": 0.0, "isotope": "139La", "quadrupole_coupling_size_MHz": 65.4, "highest_NQR_line_MHz": 14.0}, "Pd": {"Vzz_1e21_V_per_m2": -7.0, "asymmetry": 0.0, "isotope": "105Pd", "quadrupole_coupling_size_MHz": 112, "highest_NQR_line_MHz": 33.5}, "Au1": {"Vzz_1e21_V_per_m2": -21.1, "asymmetry": 0.0, "Vzz_axis": "along c", "isotope": "197Au", "quadrupole_coupling_size_MHz": 279, "highest_NQR_line_MHz": 139}, "Au2": {"Vzz_1e21_V_per_m2": 22.7, "asymmetry": 0.79, "Vzz_axis": "at right angles to c", "isotope": "197Au", "quadrupole_coupling_size_MHz": 301, "highest_NQR_line_MHz": 165}}}, "ground_state": {"method": "r²SCAN", "program": "our DFT code", "energy_above_hull_meV_per_atom": 60, "magnetic_order": "none"}, "notes_on_the_results": {"notes": ["By Löwdin's projections in our DFT code, Au1's d orbitals hold 9.66 electrons, and dxy + dx²−y² − (dxz + dyz)/2 − dz² is 0.00, with z along the axis of Vzz; Au2's d orbitals hold 9.70 electrons, and dxy + dx²−y² − (dxz + dyz)/2 − dz² is −0.02, with z along the axis of Vzz. These counts move charge from anions to cations, so they compare only between sites with like neighbours, and to about 0.03 electron. A positive imbalance makes Vzz more positive, but uneven p orbitals, which aren't counted, often outweigh it.", "The gradient at Pd is what is left of large parts that cancel. In our repeats of gradients over 0.3 × 10²¹ V/m² that passed our other checks, our DFT code's and VASP's sizes differed by over a quarter at 3 of 36 sites of Pd.", "The gradient at Au1 and Au2 is less sure than the known error says. Those of linear gold(I) were 11 to 38% too small, and those of square-planar gold(III) up to 1.9 mm/s off, most of all where the measured one is near zero.", "At La and Pd, a coarser mesh of k-points may change the gradient by up to a quarter, or by 0.04 × 10²¹ V/m² where it is small."]}, "run_times": {"this_property": ["Our DFT code, r²SCAN single point with electric field gradients (6 atoms, 4,050 k-points): 1.7 min on 4 vCPUs (Intel Xeon).", "Our DFT code, r²SCAN single point with electric field gradients on a coarser k-mesh as a check (6 atoms, 2,016 k-points): 43 s on 4 vCPUs (Intel Xeon).", "Our DFT code, r²SCAN single point (6 atoms, 891 k-points): 22 s on 4 vCPUs (AMD EPYC).", "Together these used 11 vCPU-minutes."]}}